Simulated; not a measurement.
{"formula": "MnAl3", "space_group": "P4_2/mnm", "property": "altermagnetism and spin splitting", "method": {"name": "r²SCAN", "program": "The DFT code and BoltzTraP2 26.3.1", "known_error": "Its classing of a given order agreed with a second analysis for all 137 antiferromagnets in our tests, and r²SCAN overstated the largest splitting by 40% in the one metal that we set against photoemission (Yang et al., arXiv:2405.12575)."}, "notes": ["The remaining notes are on the crystal's structure and ground state.", "r²SCAN can give a metal moments that are too large, or that the real one lacks, and can choose the wrong order."], "caution": "The crystal's structure or ground state is in some doubt; see the notes after the results.", "values": {"is_altermagnet": true, "largest_spin_moment_within_a_sphere_μB": 1.95, "wave_type": "d", "mean_splitting_in_the_top_1_eV_of_filled_states_eV": 0.088, "mean_splitting_in_the_bottom_1_eV_of_empty_states_eV": 0.072, "largest_splitting_in_those_filled_states_eV": 0.479, "largest_spin_polarisation_of_a_current_percent": 7, "is_clearly_below_other_sorts_of_order": null, "best_other_order_less_best_altermagnet_meV_per_magnetic_atom": 33}, "structure": {"cell": {"a": 6.334, "c": 6.48}, "sites": [["Mn", "4f", 0.1405, 0.1405, 0], ["Al", "4c", 0, 0.5, 0], ["Al", "8j", 0.3372, 0.3372, 0.2575]], "relaxed_in": "r²SCAN", "starting_structure": "a calculated one from the Alexandria database"}, "ground_state": {"method": "r²SCAN", "program": "dft", "energy_above_hull_meV_per_atom": 90, "magnetic_order": "antiferromagnetic"}, "notes_on_the_results": {"notes": ["In the calculated order, spins are parallel out to 2.52 Å, and opposed in all of the Mn–Mn pairs at 4.74 Å and in none at 4.89 Å. The real crystal's pattern can be another.", "It is an altermagnet, of d-wave type. No translation or inversion takes one spin's atoms to the other's, but a fourfold screw rotation does. So the two spins' bands are split, with a sign that changes across two surfaces through Γ. Of the orders that were searched, the best that isn't an altermagnet lies 37 meV per Mn higher. That compares the best order of each sort on the structure and k-points of the search's rougher runs, and so leaves out what each gains by relaxing. An order that alternates from cell to cell is no altermagnet. For each of the 5 distinct ways to double the cell, the one that is most like this order was also run, with no atom moved from this order's own relaxed structure. The lowest of those, which alternates across the (100) planes, lies 33 meV per Mn higher. The energy that is given for the best other order counts the lowest of the doubled cells too.", "The splittings leave out spin–orbit coupling, and are between each band and the same band of the other spin at its k-point. A mean splitting is over a mesh of 251 k-points that is skewed to keep off the planes where symmetry allows no splitting. The largest splitting found in the top 1 eV of the filled states is 0.48 eV, between −0.58 and −0.11 eV from the Fermi level, at a point near k = (0.39, 0.39, 0.5). Bands are paired in order of energy, which understates a splitting where they cross. By BoltzTraP2, at 300 K and with one relaxation time for both spins, a current is polarised by up to 7%, one way along [1 1 0] and the other way along [1 −1 0]. Here k is in the reciprocal axes of the conventional cell.", "The remaining notes are on the crystal's structure and ground state.", "Another structure of this formula, one built by analogy with a form of CrAl₃, in space group I4/mmm, lies 85 meV per atom below the crystal."]}, "run_times": {"this_property": ["r²SCAN single point with band energies (16 atoms, 320 k-points, bands at 125 k-points, spin-polarised): 18 s on 16 vCPUs (AMD EPYC).", "BoltzTraP2, band interpolation and Boltzmann transport for one spin (16 atoms, 7 bands, 150 irreducible k-points): 3 s on 16 vCPUs (AMD EPYC).", "r²SCAN single point, 6 runs (spin-polarised): from 15 s (16 atoms, 256 k-points) to 32 s (32 atoms, 128 k-points) on 16 vCPUs (AMD EPYC), summing to 2.1 min.", "Together these used 39 vCPU-minutes."]}}